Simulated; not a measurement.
{"title": "The residual resistivity of amorphous Cu80O20", "composition, at.%": {"Cu": 80.0, "O": 20.0}, "series": ["The residual resistivity of amorphous Cu–O"], "method": "The Kubo–Greenwood formula, summed by our own script on the levels and velocities of plane-wave PAW DFT in VASP 6.6.1, in r²SCAN, PBEsol and LDA, all on structures that PBEsol relaxed at 520 eV on 2×2×2 k-points. Each method has one self-consistent run on each cell, on 8 other inequivalent k-points, at 400 eV, with a Gaussian smearing of 0.1 eV and the PBE PAW datasets O and Cu. The runs have no spin, and no moments were tried. A periodic cell conducts perfectly by itself, so each one's conductivity, as a mean over directions, was summed with an added scattering rate η of 0.1 to 0.5 eV (a Lorentzian's half width), and fitted to 1/(ρ + aη) + cη. The result is the cells' mean ρ, and the extrapolation is our own. The atoms are at rest, so it leaves out phonons, as well as grain boundaries, surfaces, spin–orbit coupling and localisation beyond the cell.", "structures found by": "Three glasses of 140 atoms in a cube were quenched on the learned potential PET-MAD-XS, which has no spin, with every mass set to 40 u. Each random packing was held at 2400 K for 4 ps, cooled to 720 K at a fixed volume, in 20 ps, and then further at zero pressure. The learned potential PET-MAD relaxed its atoms, and PBEsol then relaxed those and its volume. That is a far faster quench than any real one, and a deposited film may be less dense, differently ordered, partly crystalline or of several phases.", "our tests": "We haven't tested the size of the glass's cell, or the speed of its quench.", "lab check": "This method missed its lab check on glasses. r²SCAN (or PBEsol, for one with moments) was off by a factor of 1.5 on average, where our limit for passing is 1.35, against the measured resistivities of 14 amorphous alloys of transition metals with Si, Al or N. It was too low for 12 of them, and sevenfold too low for the richest in Si. It also put two of Ti with Si in the wrong order, among three pairs that differ only in composition. All were of two elements, only one had N, and none had Cu, Ru, Rh, Ir, B, C, O or two transition metals.", "results": {"r²SCAN": {"the residual resistivity, in µΩ·cm": 279, "the same from each cell alone, µΩ·cm": [248, 290, 299], "the same from η of 0.2 to 0.6 eV, µΩ·cm": 281, "states at the Fermi level, per eV and atom": 0.26}, "PBEsol": {"the residual resistivity, in µΩ·cm": 262, "the same from each cell alone, µΩ·cm": [235, 270, 282], "the same from η of 0.2 to 0.6 eV, µΩ·cm": 264, "states at the Fermi level, per eV and atom": 0.28}, "LDA": {"the residual resistivity, in µΩ·cm": 264, "the same from each cell alone, µΩ·cm": [236, 271, 285], "the same from η of 0.2 to 0.6 eV, µΩ·cm": 266, "states at the Fermi level, per eV and atom": 0.28}}, "the methods' range, as % of their mean": 6, "each element's rough share of the states at the Fermi level within the atoms' spheres, in r²SCAN, %": {"Cu": 85, "O": 15}, "the relaxed cells, in PBEsol": {"density, g/cm³": 7.78, "shortest and typical distance from an atom of the first element to the nearest of the second, Å": {"O–O": [2.7, 2.91], "O–Cu": [1.8, 1.86], "Cu–Cu": [2.31, 2.41]}}, "the first cell": {"vectors, Å": [[11.701, 0.0, 0.0], [0.0, 11.701, 0.0], [0.0, 0.0, 11.701]], "atoms, Å": [["O", 11.33, 8.57, 6.25], ["O", 0.23, 3.22, 6.48], ["O", 0.98, 3.08, 2.89], ["O", 1.99, 8.82, 3.88], ["O", 9.44, 10.2, 7.49], ["O", 9.97, 7.61, 3.07], ["O", 11.45, 9.87, 1.58], ["O", 1.78, 9.98, 11.23], ["O", 10.62, 4.59, 1.14], ["O", 8.21, 7.62, 1.02], ["O", 6.79, 3.61, 5.1], ["O", 9.66, 8.82, 10.26], ["O", 1.25, 6.49, 1.4], ["O", 9.74, 5.3, 5.19], ["O", 4.74, 1.45, 11.14], ["O", 2.54, 4.3, 11.54], ["O", 3.11, 0.11, 9.36], ["O", 8.39, 0.93, 0.42], ["O", 1.68, 6.04, 5.03], ["O", 4.2, 6.74, 3.5], ["O", 10.51, 11.29, 4.88], ["O", 6.13, 1.94, 1.7], ["O", 11.56, 0.99, 0.96], ["O", 1.42, 0.76, 4.36], ["O", 9.06, 1.98, 6.06], ["O", 7.54, 10.24, 1.86], ["O", 9.67, 2.51, 2.79], ["O", 1.13, 2.37, 9.57], ["Cu", 7.03, 4.5, 3.4], ["Cu", 11.66, 6.91, 7.23], ["Cu", 5.77, 8.98, 5.92], ["Cu", 11.21, 7.87, 9.51], ["Cu", 8.76, 6.43, 9.29], ["Cu", 6.82, 5.02, 8.25], ["Cu", 1.78, 11.17, 8.01], ["Cu", 6.67, 8.21, 0.13], ["Cu", 3.34, 9.28, 2.57], ["Cu", 9.93, 1.1, 3.95], ["Cu", 11.39, 10.05, 7.65], ["Cu", 0.46, 3.18, 4.66], ["Cu", 0.84, 1.48, 11.17], ["Cu", 4.47, 8.0, 10.95], ["Cu", 10.0, 4.83, 11.05], ["Cu", 3.68, 7.41, 8.78], ["Cu", 5.42, 4.5, 6.31], ["Cu", 1.07, 4.29, 10.24], ["Cu", 4.65, 10.62, 4.22], ["Cu", 10.17, 0.54, 11.18], ["Cu", 7.44, 1.71, 4.85], ["Cu", 10.43, 9.64, 0.06], ["Cu", 0.42, 10.5, 9.99], ["Cu", 0.31, 6.36, 11.31], ["Cu", 5.63, 8.9, 8.62], ["Cu", 9.63, 7.18, 11.52], ["Cu", 8.89, 3.98, 9.08], ["Cu", 10.28, 2.86, 7.39], ["Cu", 1.34, 1.83, 7.13], ["Cu", 7.79, 3.24, 6.99], ["Cu", 3.56, 9.93, 9.46], ["Cu", 0.74, 1.04, 2.63], ["Cu", 7.85, 11.56, 3.22], ["Cu", 11.57, 5.63, 5.12], ["Cu", 0.46, 11.6, 5.94], ["Cu", 6.25, 3.84, 1.09], ["Cu", 2.42, 6.9, 6.68], ["Cu", 5.1, 7.73, 1.97], ["Cu", 1.42, 10.94, 1.2], ["Cu", 8.67, 2.69, 11.27], ["Cu", 10.94, 2.78, 1.04], ["Cu", 5.7, 10.17, 10.76], ["Cu", 10.89, 10.52, 3.21], ["Cu", 1.79, 10.69, 3.85], ["Cu", 1.96, 8.13, 10.65], ["Cu", 3.64, 9.11, 7.08], ["Cu", 1.58, 8.71, 8.32], ["Cu", 3.82, 3.0, 11.35], ["Cu", 3.72, 8.22, 4.83], ["Cu", 6.92, 2.65, 9.5], ["Cu", 6.86, 1.02, 7.49], ["Cu", 6.04, 6.85, 4.22], ["Cu", 5.0, 6.85, 6.73], ["Cu", 10.86, 2.8, 9.84], ["Cu", 3.55, 1.1, 7.67], ["Cu", 9.51, 8.1, 7.37], ["Cu", 4.2, 2.57, 2.07], ["Cu", 5.64, 0.93, 3.33], ["Cu", 3.07, 11.2, 5.95], ["Cu", 3.57, 9.88, 0.34], ["Cu", 8.97, 1.43, 9.05], ["Cu", 7.93, 8.03, 5.39], ["Cu", 6.18, 6.76, 9.77], ["Cu", 5.23, 10.94, 7.36], ["Cu", 5.58, 10.17, 1.63], ["Cu", 7.41, 5.66, 5.82], ["Cu", 3.6, 11.7, 2.1], ["Cu", 5.17, 4.43, 9.9], ["Cu", 1.84, 3.71, 1.4], ["Cu", 6.67, 9.27, 3.69], ["Cu", 3.1, 0.46, 11.41], ["Cu", 9.66, 3.9, 4.0], ["Cu", 8.93, 10.12, 4.89], ["Cu", 2.83, 3.1, 8.85], ["Cu", 8.67, 4.45, 1.5], ["Cu", 3.7, 5.09, 7.92], ["Cu", 6.76, 11.18, 5.38], ["Cu", 9.44, 5.55, 7.1], ["Cu", 10.52, 8.13, 4.71], ["Cu", 11.33, 0.67, 8.59], ["Cu", 5.14, 2.85, 7.95], ["Cu", 5.2, 0.72, 9.38], ["Cu", 0.45, 8.16, 1.47], ["Cu", 5.26, 5.89, 0.22], ["Cu", 6.55, 1.09, 11.57], ["Cu", 7.24, 7.35, 7.62], ["Cu", 7.44, 4.91, 10.91], ["Cu", 7.3, 11.31, 9.39], ["Cu", 5.05, 1.18, 5.79], ["Cu", 4.62, 5.05, 2.56], ["Cu", 3.61, 5.4, 5.06], ["Cu", 1.5, 6.33, 3.23], ["Cu", 10.55, 6.16, 2.09], ["Cu", 8.79, 8.94, 2.45], ["Cu", 1.24, 4.61, 7.36], ["Cu", 9.22, 0.27, 6.84], ["Cu", 8.55, 6.35, 3.74], ["Cu", 2.69, 3.64, 3.68], ["Cu", 7.98, 10.68, 11.65], ["Cu", 3.02, 7.1, 0.99], ["Cu", 3.32, 3.13, 6.22], ["Cu", 7.9, 2.17, 2.3], ["Cu", 1.5, 9.19, 5.88], ["Cu", 7.55, 9.86, 7.32], ["Cu", 3.29, 1.31, 4.17], ["Cu", 11.0, 5.33, 8.95], ["Cu", 7.09, 6.23, 1.75], ["Cu", 7.76, 8.82, 9.7], ["Cu", 1.49, 6.36, 9.01], ["Cu", 3.24, 5.82, 10.54], ["Cu", 4.95, 3.22, 4.31], ["Cu", 9.66, 10.73, 9.45]]}, "run_times": ["melting and quenching, on the learned potential PET-MAD-XS, 3 runs (140 atoms): 1,489 to 1,514 s each on 4 vCPUs (AMD EPYC).", "relaxations with the learned potential PET-MAD, and not DFT, 3 runs (140 atoms): 16 to 51 s each on 4 vCPUs (Intel Xeon).", "PBEsol relaxation, in VASP, 7 runs (140 atoms): 593 to 4,239 s each on 32 vCPUs (AMD EPYC, Intel Xeon).", "r²SCAN single point with optical matrix elements, in VASP, 3 runs (140 atoms): 1,576 to 2,025 s each on 32 vCPUs (AMD EPYC).", "PBEsol single point with optical matrix elements, in VASP, 3 runs (140 atoms): 824 to 1,479 s each on 32 vCPUs (AMD EPYC).", "LDA single point with optical matrix elements, in VASP, 3 runs (140 atoms): 1,183 to 1,537 s each on 32 vCPUs (AMD EPYC)."]}